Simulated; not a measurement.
{"formula": "Ca2YIn9", "space_group": "P4/mmm", "property": "electric field gradients and quadrupole couplings", "method": {"name": "r²SCAN", "program": "dft", "known_error": "In our tests on 74 crystals, 83 quadrupole couplings of various elements lay typically 10% from the measured ones, and within 25% four times in five, though small ones can be far off."}, "notes": ["The gradients are for atoms at rest. Vzz is the tensor's principal value of largest size. A coupling is the size of eQVzz/h, for the isotope's tabulated quadrupole moment Q (Stone, IAEA, INDC(NDS)-0833, 2021). A site's number counts its element's sites in the structure's order.", "Spin–orbit coupling is left out, which can move the gradients at and beside In. In our tests it moved some heavy elements' by next to nothing, and Bi's in Bi₂Se₃ by over half."], "caution": "Some of these results are doubtful; see the notes after them.", "values": {"sites": {"Ca": {"Vzz_1e21_V_per_m2": 0.21, "asymmetry": 0.0, "isotope": "43Ca", "quadrupole_coupling_size_MHz": 0.206, "highest_NQR_line_MHz": 0.044}, "Y": {"Vzz_1e21_V_per_m2": -1.25, "asymmetry": 0.0}, "In1": {"Vzz_1e21_V_per_m2": 11.3, "asymmetry": 0.0, "Vzz_axis": "along c", "isotope": "115In", "quadrupole_coupling_size_MHz": 211, "highest_NQR_line_MHz": 35.1}, "In2": {"Vzz_1e21_V_per_m2": 6.57, "asymmetry": 0.04, "Vzz_axis": "at right angles to c", "isotope": "115In", "quadrupole_coupling_size_MHz": 123, "highest_NQR_line_MHz": 20.4}, "In3": {"Vzz_1e21_V_per_m2": 6.48, "asymmetry": 0.0, "Vzz_axis": "along c", "isotope": "115In", "quadrupole_coupling_size_MHz": 121, "highest_NQR_line_MHz": 20.2}, "In4": {"Vzz_1e21_V_per_m2": 9.57, "asymmetry": 0.02, "Vzz_axis": "at right angles to c", "isotope": "115In", "quadrupole_coupling_size_MHz": 179, "highest_NQR_line_MHz": 29.8}}}, "structure": {"cell": {"a": 4.654, "c": 13.992}, "sites": [["Ca", "2g", 0, 0, 0.3314], ["Y", "1a", 0, 0, 0], ["In", "1c", 0.5, 0.5, 0], ["In", "2e", 0, 0.5, 0.5], ["In", "2h", 0.5, 0.5, 0.3324], ["In", "4i", 0, 0.5, 0.1652]], "relaxed_in": "r²SCAN", "starting_structure": "a calculated one from the Alexandria database"}, "ground_state": {"method": "r²SCAN", "program": "dft", "energy_above_hull_meV_per_atom": 23, "magnetic_order": "none"}, "notes_on_the_results": {"notes": ["At In2, a coarser mesh of k-points changes the gradient by 6%.", "By Löwdin's projections, In1's p orbital along the axis of Vzz holds 0.55 electrons, and the two across it 0.73 each on average; In2's p orbital along the axis of Vzz holds 0.58 electrons, and the two across it 0.70 each on average; In4's p orbital along the axis of Vzz holds 0.57 electrons, and the two across it 0.72 each on average. These counts move charge from anions to cations, so they compare only between sites with like neighbours, and to about 0.03 electron. In our tests an imbalance of under 0.2 electron followed the gradient poorly.", "At Ca and Y, a coarser mesh of k-points may change the gradient by up to a quarter, or by 0.04 × 10²¹ V/m² where it is small."]}, "run_times": {"this_property": ["r²SCAN single point with electric field gradients (12 atoms, 588 k-points): 9 s on 16 vCPUs (AMD EPYC).", "r²SCAN single point with electric field gradients (12 atoms, 288 k-points): 25 s on 4 vCPUs (AMD EPYC).", "r²SCAN single point (12 atoms, 288 k-points): 42 s on 4 vCPUs (AMD EPYC).", "Together these used 6.9 vCPU-minutes."]}}